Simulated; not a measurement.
{"formula": "LaPd3", "space_group": "Pm-3m", "property": "core-level shift in X-ray photoemission", "of": {"line": "La 3d", "reference": "fcc lanthanum, in space group 225"}, "method": {"name": "r²SCAN without spin–orbit coupling, with a core electron lifted to the Fermi level on one atom in a supercell of 32 atoms, and the valence electrons relaxed (ΔSCF). Our own script subtracts the reference crystal's result", "program": "VASP 6.6.1", "known_error": "We have set no line of La against a measurement, and it may miss by more than other elements' did. In our tests on 43 lines of metals it missed the measured shifts by 0.3 eV on average, and Pd's and Pt's in intermetallics were about 0.6 too high."}, "notes": ["A real line of La is often split, since a hole can change the filling of the f shell or couple to it, and this gives only one energy for it. The shell needn't screen the hole here as it does in the reference, which can itself shift the line by 1 eV or more. In our tests, a second code's shift was 0.7 eV lower than VASP's for La in LaN, and 1.2 for Ce in CeO₂.", "A positive shift is a higher binding energy than the reference's. The initial-state part is from the level's depth in the ground state, and the screening part is positive where the hole is screened less well than in the reference. Satellites, vibrations and surfaces are left out.", "The level's depth is from the crystal's own cell, and the screening part from two runs of the supercell with the same settings, with the hole and without. There the hole's atom is a species of its own, and the others may have softer PAW files.", "The reference was calculated at its structure as relaxed in r²SCAN."], "caution": "The crystal's structure or ground state is in some doubt; see the notes after the results.", "structure": {"cell": {"a": 4.201}, "sites": [["La", "1a", 0, 0, 0], ["Pd", "3c", 0, 0.5, 0.5]], "relaxed_in": "r²SCAN", "starting_structure": "a measured one from the Crystallography Open Database"}, "values": {"binding_energy_shift_eV": 0.39, "initial_state_part_eV": -1.43, "screening_part_eV": 1.81, "counted_from": "the Fermi level", "reference_counted_from": "the Fermi level"}, "ground_state": {"method": "r²SCAN", "program": "our DFT code", "energy_above_hull_meV_per_atom": 0, "magnetic_order": "none"}, "notes_on_the_results": {"notes": ["Only the shift is given, since we have no measured line of the reference to set a scale.", "The remaining notes are on the crystal's structure and ground state.", "Learned potentials relaxed some other structures of this formula and put them higher, and DFT didn't calculate them, so one may still be lower."]}, "run_times": {"this_property": ["VASP, r²SCAN ground state with its core levels, 2 runs: 25 s (1 atom, 18×18×18 k-mesh) and 38 s (4 atoms, 2,916 k-points) on 16 vCPUs.", "VASP, r²SCAN ΔSCF core-level binding energy from a ground state and a core-hole run, 2 runs: 17 min (32 atoms, 54 k-points) and 32 min (27 atoms, 3×3×3 k-mesh) on 16 vCPUs (AMD EPYC).", "Together these used 13 vCPU-hours.", "Its runs, timed or not, include those on its reference."]}}